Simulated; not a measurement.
{"material": "amorphous Al₄₇Hf₃₆La₁₇ oxide", "nominal_atomic_percent": {"Al": 17.54, "Hf": 13.43, "La": 6.34, "O": 62.69}, "how_its_cells_were_made": "The learned potential PET-MAD-S 1.6 cooled 6 melts of about 100 atoms (starting temperature 4100 to 4500 K) at 91 to 99 K/ps, with its pressure corrected to DFT's, to 45% of their starting temperature, and then to 300 K in a few ps. VASP, in r²SCAN+rVV10 without spin, then relaxed each glass's atoms and volume at 0 K. Springs kept the hot anions from pairing. So fast a quench leaves more disorder than a real glass has, and the composition may really crystallise or unmix.", "cell": "Number 1 of 6. One cell's values scatter about the glass's.", "atoms_in_the_cell": {"Al": 18, "Hf": 14, "La": 6, "O": 64}, "structure": {"method": "A learned potential's quench, last relaxed in r²SCAN+rVV10 by our DFT code.", "cubic_cell_side_angstrom": 10.84, "positions_angstrom": {"Al": [[6.4, 7.61, 2.32], [10.26, 9.31, 5.81], [0.33, 5.88, 10.47], [8.53, 9.59, 3.26], [7.47, 9.37, 0.23], [7.65, 0.38, 5.68], [0.55, 3.94, 6.0], [0.65, 9.76, 9.0], [0.05, 2.98, 0.89], [3.22, 8.14, 9.66], [8.93, 4.43, 2.85], [5.72, 2.39, 7.32], [3.44, 5.95, 1.15], [9.89, 0.27, 0.86], [10.83, 1.41, 5.7], [1.05, 3.23, 3.3], [1.04, 2.03, 8.64], [8.47, 6.37, 0.52]], "Hf": [[4.71, 5.49, 4.15], [1.43, 10.61, 3.65], [6.04, 9.74, 8.47], [2.73, 3.47, 10.77], [7.87, 3.73, 5.71], [5.86, 1.41, 10.52], [4.63, 7.72, 6.64], [3.29, 3.98, 7.1], [2.22, 0.43, 0.41], [6.25, 3.79, 1.89], [1.55, 7.0, 7.4], [9.0, 0.18, 8.46], [7.7, 6.81, 5.0], [3.46, 8.76, 1.91]], "La": [[3.17, 10.79, 6.83], [8.61, 3.39, 9.63], [5.64, 5.7, 9.49], [0.53, 6.84, 3.65], [8.88, 7.32, 8.06], [5.15, 1.07, 3.76]], "O": [[5.2, 9.66, 6.46], [3.76, 1.72, 10.77], [8.57, 10.05, 1.48], [7.3, 3.26, 7.59], [1.84, 2.99, 1.74], [1.98, 5.55, 0.24], [5.63, 7.32, 4.9], [7.23, 7.67, 0.72], [0.61, 0.17, 1.7], [0.07, 6.41, 8.82], [1.6, 8.34, 8.95], [0.64, 1.7, 4.04], [10.3, 9.48, 7.72], [1.73, 0.33, 8.81], [8.47, 5.59, 6.51], [10.15, 6.77, 0.78], [5.35, 1.04, 8.47], [3.23, 6.48, 2.79], [3.16, 0.26, 4.55], [1.1, 2.04, 10.51], [2.32, 3.32, 8.82], [10.33, 10.4, 10.14], [7.99, 9.25, 9.39], [4.9, 3.95, 8.21], [2.58, 9.33, 0.12], [7.41, 10.61, 7.29], [6.47, 5.01, 5.1], [1.4, 5.02, 7.02], [10.12, 1.86, 8.43], [1.87, 8.69, 3.14], [6.65, 1.86, 5.69], [4.34, 4.53, 0.66], [7.76, 1.11, 9.75], [10.17, 9.47, 3.93], [0.26, 7.58, 5.9], [10.51, 3.89, 2.43], [9.49, 1.95, 0.82], [5.9, 5.93, 2.46], [3.83, 5.61, 5.96], [7.69, 3.38, 3.46], [0.85, 10.55, 5.69], [6.43, 3.41, 10.62], [4.06, 7.35, 0.28], [4.13, 9.24, 8.69], [8.01, 5.84, 9.73], [4.15, 2.37, 6.33], [5.3, 8.92, 2.46], [7.83, 7.97, 3.26], [8.59, 8.38, 5.88], [10.64, 4.22, 10.51], [9.37, 0.47, 6.06], [8.08, 4.88, 1.37], [9.87, 3.16, 5.65], [5.97, 1.76, 1.7], [5.95, 10.18, 10.65], [1.22, 2.36, 6.72], [3.5, 6.67, 8.44], [6.21, 7.6, 8.02], [3.19, 10.8, 2.11], [2.77, 8.32, 6.37], [7.4, 10.66, 4.06], [9.18, 5.78, 3.93], [1.34, 4.45, 4.49], [4.79, 3.64, 3.35]]}}, "density": {"method": "The volume that VASP's r²SCAN+rVV10 gave after the learned potential's quench.", "known_error": "It was 4% from the measured density (root mean square) in 45 oxide glasses and dense films.", "g_per_cm3": 6.31}, "thermal_conductivity": {"method": "Calculated by the harmonic theory of Allen and Feldman, in r²SCAN+rVV10 without spin, by our plane-wave PAW DFT code. That relaxed the cell's atoms again at its volume, to 0.003 eV/Å, and found its force constants by perturbation theory, at 500 eV and Γ. They were interpolated to 4×4×4 wavevectors, with the long-ranged forces of the Born charges. A mode's diffusivity sums its couplings to the others by the heat flux, and we gave that sum's delta function a Gaussian's standard deviation of 1.2 meV, which is four spacings of the lower half of the modes. The modes have Bose–Einstein statistics, and the structure is frozen at every temperature. Anharmonicity, the long free paths of sound waves, any electrons' heat and a film's interfaces are left out.", "known_error": "It usually reads low, and it failed its check on films. For about 55 bulk oxide glasses at room temperature, it gave a median 0.8 of the measured value, and 0.65 to 1.1 for eight in ten. About a quarter of those were measured as diffusivities, which we multiplied by our own heat capacities. For 19 oxide and nitride films the median was 0.8 too, but that range was 0.5 to 1.6, and it predicted the changes between one laboratory's films no better than assuming none. In–Zn and In–Ga–Zn oxides read 0.45 to 0.75, and no oxide of Hf or Zr could be checked. Other temperatures are nearly unchecked, and the cold values can be much lower still, as Si₃N₄'s was at 100 K.", "at_300_k_w_per_m_k": 0.819, "along_x_y_and_z_at_300_k_w_per_m_k": [0.826, 0.788, 0.844], "by_temperature_w_per_m_k": {"100 K": 0.362, "150 K": 0.528, "200 K": 0.656, "250 K": 0.751, "300 K": 0.819, "400 K": 0.907, "500 K": 0.957, "600 K": 0.987}}, "dielectric_response": {"method": "Perturbation theory in r²SCAN+rVV10 by our DFT code, on a shifted 2×2×2 mesh, with the ions' part from the harmonic modes at Γ. One soft mode can dominate that part in a cell.", "known_error": "These weren't themselves checked against measurements. In 356 oxide cells both constants were a median 2% above those of a method in VASP, whose static constant erred by about 25% against measured oxides. That one was 1.6 to 1.8 times too high for five of nine films with much La or Zr, and only 0.4 to 0.6 of the four highest measured constants, those of Nb₂O₅, SrTa₂O₆, LaLuO₃ and a bismuth borate.", "electronic_dielectric_constant": 3.63, "static_dielectric_constant": 16.0, "mean_born_charges_e": {"Al": 2.84, "Hf": 4.65, "La": 4.15, "O": -2.21}}, "run_times": ["r²SCAN+rVV10 relaxation, perturbation theory with a field and Allen–Feldman sums in our DFT code (102 atoms): 609 s on 16 vCPUs (AMD EPYC)."]}